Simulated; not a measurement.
{"formula": "CsTl2MoCl8", "space_group": "P2/m", "property": "relaxed structure and formation energy", "method": {"name": "r²SCAN+U+rVV10 (U = 2.7 eV on Mo)", "program": "our DFT code", "known_error": "On oxides and halides with a U in our tests, it missed measured formation enthalpies by 0.03 eV per atom and volumes by 2% on average. Its competing phases and elements may have used any of our builds. Put on one zero, their energies agreed within 0.13 meV per atom in nine of ten, but about one magnetic run in fifty ended in another state."}, "notes": ["A learned potential took the relaxation's first steps, and DFT finished it. No distortion of lower symmetry was looked for, except any that an order of spins or orbitals brings, so the crystal may be unstable against one.", "The values with spin–orbit coupling rest on a further run, with no atom moved and the spins started along c. All the others leave it out. In our tests on six compounds, our DFT code and VASP differed by 0.01 eV per atom on average in the coupling's effect on the formation energy.", "The hull is built from a list of measured and predicted phases of these elements, in the same method. Most of those were relaxed by a learned potential and then loosely by DFT, which in a few left the potential's cell as it was.", "The energies of the metals with a U, and of O₂, F₂ and Cl₂, each have a shift that is fitted to measured formation enthalpies.", "A label such as Cl1 counts that element's sites, in the structure's order.", "The formation energy is relative to bcc Cs, hcp Tl, Mo's fitted energy and Cl₂'s fitted energy.", "Our list of phases has no other structure of this formula, so none was compared.", "Its gap is called direct or indirect in the zone of the magnetic cell, which is twice as large as the crystal's primitive cell and folds its bands.", "r²SCAN+U+rVV10 can choose the wrong magnetic order, or give one to a crystal that really has none."], "caution": "Some of these results are doubtful; see the notes after them.", "values": {"formation_energy_eV_per_atom": -1.242, "energy_above_hull_meV_per_atom": 114, "band_gap_eV": 0.26, "gap_is_direct": false, "least_direct_gap_eV": 0.37, "density_g_per_cm3": 4.45, "volume_Å3_per_atom": 28.67, "magnetic_order": "antiferromagnetic", "kind_of_order_is_decided_in_this_method": true, "net_moment_μB_per_formula_unit": 0.0, "formation_energy_with_spin_orbit_eV_per_atom": -1.217, "band_gap_with_spin_orbit_eV": 0.26, "dimensions_of_bonding": 3, "is_polar": false, "nearest_neighbours_Å": {"Mo–Cl": 2.42, "Tl–Cl": 2.85, "Cs–Cl": 3.37}, "neighbours": {"Cs": "8 Cl (4 at 3.37, 2 at 3.44 and 2 at 3.83 Å) [2 more Cl at 4.22 Å]", "Tl": "6 Cl (2 at 2.85, 2 at 2.89 and 2 at 2.99 Å)", "Mo": "6 Cl (2 at 2.42 and 4 at 2.44 Å) [MoCl₆ octahedron]", "Cl1": "2 Tl at 2.85 Å (107° apart) and 2 Cs at 3.44 and 3.83 Å", "Cl2": "1 Mo at 2.42 Å and 2 Tl at 2.99 Å", "Cl3": "1 Mo at 2.44 Å, 1 Tl at 2.89 Å (Mo–Cl–Tl 102°) and 1 Cs at 3.37 Å"}, "lowest_mixture_of_other_formulas": [{"formula": "Tl2MoCl6", "space_group": "I4/mmm", "share_of_atoms": 0.542, "formation_energy_eV_per_atom": -1.194, "structure_is_from": "OQMD"}, {"formula": "Cs3Tl2Cl9", "space_group": "R-3c", "share_of_atoms": 0.259, "formation_energy_eV_per_atom": -1.575, "structure_is_from": "the Materials Project"}, {"formula": "Cs2MoCl6", "space_group": "Fm-3m", "share_of_atoms": 0.125, "formation_energy_eV_per_atom": -1.755, "structure_is_from": "the Materials Project"}, {"formula": "TlMoCl6", "space_group": "R3", "share_of_atoms": 0.074, "formation_energy_eV_per_atom": -1.094, "structure_is_from": "our own calculations"}], "energy_above_that_mixture_meV_per_atom": 114}, "structure": {"cell": {"a": 5.915, "b": 9.195, "c": 7.058, "beta": 116.31}, "sites": [["Cs", "1a", 0, 0, 0], ["Tl", "2l", 0.5, 0.2489, 0.5], ["Mo", "1b", 0, 0.5, 0], ["Cl", "2m", 0.3642, 0, 0.6673], ["Cl", "2n", 0.4525, 0.5, 0.2156], ["Cl", "4o", 0.0253, 0.3138, 0.7636]], "relaxed_in": "r²SCAN+U+rVV10 (U = 2.7 eV on Mo)", "before_relaxation": {"source": "a calculated one from the Alexandria database", "space_group": "P2/m", "cell": {"a": 6.146, "b": 9.608, "c": 7.533, "beta": 112.36}, "sites": [["Cs", "1a", 0, 0, 0], ["Tl", "2l", 0.5, 0.2348, 0.5], ["Mo", "1b", 0, 0.5, 0], ["Cl", "2m", 0.398, 0, 0.7025], ["Cl", "2n", 0.4038, 0.5, 0.1788], ["Cl", "4o", 0.0425, 0.3258, 0.7915]]}}, "notes_on_the_results": {"notes": ["Through its 6 Cl, Tl shares edges with 2 Tl and 2 Mo. Through its 6 Cl, Mo shares edges with 4 Tl. That count leaves out Cs.", "Occupations of the d shells' natural orbitals, out of 1 for each spin, with U = 2.7 eV on Mo: Mo, majority 0.99, 0.90 × 2, 0.38 × 2 and minority 0.31 × 2, 0.12 × 2, 0.11.", "The electrons with a U may settle in several states, and this is the lowest that a search found in this cell.", "Spin–orbit coupling changes the gap by at most a third, and on average narrows the direct gaps by under a third of the least one, so the bands are taken not to be inverted by it.", "The gap in r²SCAN+U+rVV10 may be too narrow, but a U on Mo or W can also open a gap in a crystal that is really a metal."]}, "run_times": {"relaxation_and_ground_state": ["The learned potential PET-MAD, first guess at the structure, which DFT may not use (12 atoms): 16 s on 4 vCPUs (Intel Xeon).", "Our DFT code, r²SCAN+U+rVV10 single point, 13 runs: from 26 s (24 atoms, 9 k-points, spin-polarised, light settings) to 46 s (12 atoms, 24 k-points, spin-polarised) on 4 vCPUs (Intel Xeon), summing to 7.0 min.", "Our DFT code, r²SCAN+U+rVV10 single point, 22 runs (spin-polarised): from 6 s (12 atoms, 80 k-points, light settings) to 41 s (24 atoms, 54 k-points, light settings) on 16 vCPUs, summing to 8.1 min.", "Our DFT code, r²SCAN+U+rVV10 search for the lowest filling of the orbitals, 2 runs (spin-polarised, light settings): 57 s (24 atoms, 4 k-points) and 7.1 min (12 atoms, 8 k-points) on 4 vCPUs (Intel Xeon).", "Our DFT code, r²SCAN+U+rVV10 relaxation, 3 runs (spin-polarised): from 15 s (12 atoms, 108 k-points, 2 steps) to 56 s (24 atoms, 36 k-points, 6 steps) on 16 vCPUs, summing to 1.9 min.", "Our DFT code, r²SCAN+U+rVV10 single point with band energies, 4 runs (24 atoms, spin-polarised): from 35 s (24 k-points, bands at 12 k-points) to 1.7 min (60 k-points, bands at 59 k-points) on 16 vCPUs (Intel Xeon), summing to 4.3 min.", "Our DFT code, r²SCAN+U+rVV10+SOC single point with band energies, 2 runs (24 atoms, 24 k-points): 67 s (with a search for the band edges over many further k-points) and 80 s (bands at 12 k-points) on 16 vCPUs (Intel Xeon).", "Together these used 5.5 vCPU-hours."]}}